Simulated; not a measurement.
{"material": "amorphous La₅₄Al₄₆ oxide", "nominal_atomic_percent": {"Al": 18.4, "La": 21.6, "O": 60.0}, "how_its_cells_were_made": "The learned potential PET-MAD-S 1.6 cooled 6 melts of about 100 atoms (starting temperature 3500 to 3700 K) at 77 to 82 K/ps, with its pressure corrected to DFT's, to 45% of their starting temperature, and then to 300 K in a few ps. VASP, in r²SCAN+rVV10 without spin, then relaxed each glass's atoms and volume at 0 K. Springs kept the hot anions from pairing. So fast a quench leaves more disorder than a real glass has, and the composition may really crystallise or unmix.", "cell": "Number 1 of 6. One cell's values scatter about the glass's.", "atoms_in_the_cell": {"Al": 18, "La": 22, "O": 60}, "structure": {"method": "A learned potential's quench, last relaxed in r²SCAN+rVV10 by our DFT code.", "cubic_cell_side_angstrom": 11.398, "positions_angstrom": {"Al": [[2.73, 9.04, 8.2], [5.7, 10.06, 2.09], [7.05, 5.2, 6.35], [7.61, 4.19, 11.07], [3.99, 6.15, 6.69], [11.02, 5.12, 9.46], [8.45, 0.97, 1.9], [5.11, 11.0, 7.3], [1.65, 2.85, 3.58], [3.28, 2.38, 9.51], [8.37, 6.34, 8.89], [7.77, 7.09, 3.81], [5.34, 9.12, 4.78], [0.34, 5.6, 4.09], [8.83, 9.66, 2.62], [7.88, 9.75, 0.05], [10.74, 8.56, 4.61], [3.43, 5.19, 3.58]], "La": [[2.38, 10.7, 5.31], [11.25, 7.91, 7.59], [8.58, 4.01, 3.17], [11.32, 9.38, 11.1], [4.28, 3.01, 6.22], [0.65, 0.19, 2.06], [10.23, 0.86, 4.85], [3.74, 10.36, 11.12], [0.14, 0.41, 8.64], [0.94, 3.7, 7.16], [8.67, 2.54, 7.6], [6.45, 0.99, 10.27], [5.83, 6.75, 1.05], [8.45, 10.2, 7.69], [2.26, 6.29, 10.52], [6.76, 1.07, 4.61], [9.97, 6.43, 0.88], [5.73, 8.17, 8.65], [5.35, 4.61, 9.27], [2.38, 8.19, 2.58], [11.03, 2.79, 0.19], [4.05, 3.05, 1.17]], "O": [[8.43, 11.23, 3.32], [6.57, 9.71, 10.29], [9.12, 8.53, 11.35], [10.0, 6.5, 9.47], [0.85, 7.45, 0.74], [7.45, 3.05, 9.75], [7.22, 2.09, 2.5], [9.2, 8.27, 3.65], [0.71, 9.5, 3.92], [6.45, 3.5, 6.14], [4.35, 0.62, 6.08], [3.74, 1.3, 10.8], [1.98, 8.62, 9.72], [0.78, 3.95, 4.71], [3.36, 3.38, 3.68], [4.56, 8.79, 1.5], [2.02, 10.06, 1.16], [10.53, 5.35, 2.88], [7.93, 7.84, 8.15], [6.28, 7.91, 4.0], [3.59, 8.97, 4.55], [2.0, 2.05, 8.38], [1.91, 6.03, 3.44], [5.33, 0.0, 1.03], [4.62, 6.75, 10.29], [4.17, 5.57, 5.08], [9.23, 0.71, 8.84], [8.94, 2.66, 4.94], [6.46, 0.25, 8.14], [4.1, 5.52, 1.98], [0.26, 4.97, 11.07], [1.4, 1.21, 4.21], [5.72, 6.07, 7.24], [5.97, 4.1, 0.34], [4.06, 10.17, 8.51], [3.33, 4.7, 7.49], [4.77, 2.5, 8.57], [7.81, 6.27, 2.22], [10.03, 1.76, 2.15], [10.64, 3.51, 8.93], [5.61, 10.57, 3.75], [3.44, 7.62, 7.46], [10.32, 10.09, 1.83], [11.02, 1.74, 6.8], [0.9, 5.76, 8.44], [0.33, 0.55, 11.02], [7.86, 5.75, 4.92], [11.3, 6.95, 5.18], [8.2, 0.12, 0.37], [7.43, 5.84, 10.33], [7.31, 9.33, 1.71], [1.51, 9.83, 7.24], [10.56, 9.61, 8.87], [5.78, 9.57, 6.45], [1.49, 2.64, 1.83], [8.2, 5.05, 7.7], [9.04, 4.11, 0.62], [10.2, 9.45, 6.02], [3.25, 3.92, 10.47], [8.3, 0.42, 6.08]]}}, "density": {"method": "The volume that VASP's r²SCAN+rVV10 gave after the learned potential's quench.", "known_error": "It was 4% from the measured density (root mean square) in 45 oxide glasses and dense films.", "g_per_cm3": 5.05}, "thermal_conductivity": {"method": "Calculated by the harmonic theory of Allen and Feldman, in r²SCAN+rVV10 without spin, by our plane-wave PAW DFT code. That relaxed the cell's atoms again at its volume, to 0.003 eV/Å, and found its force constants by perturbation theory, at 500 eV and Γ. They were interpolated to 4×4×4 wavevectors, with the long-ranged forces of the Born charges. A mode's diffusivity sums its couplings to the others by the heat flux, and we gave that sum's delta function a Gaussian's standard deviation of 1 meV, which is four spacings of the lower half of the modes. The modes have Bose–Einstein statistics, and the structure is frozen at every temperature. Anharmonicity, the long free paths of sound waves, any electrons' heat and a film's interfaces are left out.", "known_error": "It usually reads low, and it failed its check on films. For about 55 bulk oxide glasses at room temperature, it gave a median 0.8 of the measured value, and 0.65 to 1.1 for eight in ten. About a quarter of those were measured as diffusivities, which we multiplied by our own heat capacities. For 19 oxide and nitride films the median was 0.8 too, but that range was 0.5 to 1.6, and it predicted the changes between one laboratory's films no better than assuming none. In–Zn and In–Ga–Zn oxides read 0.45 to 0.75, and no oxide of Hf or Zr could be checked. Other temperatures are nearly unchecked, and the cold values can be much lower still, as Si₃N₄'s was at 100 K.", "at_300_k_w_per_m_k": 0.723, "along_x_y_and_z_at_300_k_w_per_m_k": [0.703, 0.759, 0.708], "by_temperature_w_per_m_k": {"100 K": 0.382, "150 K": 0.519, "200 K": 0.613, "250 K": 0.678, "300 K": 0.723, "400 K": 0.779, "500 K": 0.81, "600 K": 0.828}}, "dielectric_response": {"method": "Perturbation theory in r²SCAN+rVV10 by our DFT code, on a shifted 2×2×2 mesh, with the ions' part from the harmonic modes at Γ. One soft mode can dominate that part in a cell.", "known_error": "These weren't themselves checked against measurements. In 356 oxide cells both constants were a median 2% above those of a method in VASP, whose static constant erred by about 25% against measured oxides. That one was 1.6 to 1.8 times too high for five of nine films with much La or Zr, and only 0.4 to 0.6 of the four highest measured constants, those of Nb₂O₅, SrTa₂O₆, LaLuO₃ and a bismuth borate.", "electronic_dielectric_constant": 3.61, "static_dielectric_constant": 17.3, "mean_born_charges_e": {"Al": 2.64, "La": 3.95, "O": -2.24}}, "run_times": ["r²SCAN+rVV10 relaxation, perturbation theory with a field and Allen–Feldman sums in our DFT code (100 atoms): 530 s on 16 vCPUs (AMD EPYC)."]}